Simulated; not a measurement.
{"formula": "BaTaF7", "space_group": "Pa-3", "property": "electric field gradients and quadrupole couplings", "method": {"name": "r²SCAN", "program": "dft", "known_error": "In our tests on 74 crystals, 83 quadrupole couplings of various elements lay typically 10% from the measured ones, and within 25% four times in five, though small ones can be far off."}, "notes": ["The gradients are for atoms at rest. Vzz is the tensor's principal value of largest size. A coupling is the size of eQVzz/h, for the isotope's tabulated quadrupole moment Q (Stone, IAEA, INDC(NDS)-0833, 2021). A site's number counts its element's sites in the structure's order.", "Spin–orbit coupling is left out, which can move the gradients at and beside Ta. In our tests it moved some heavy elements' by next to nothing, and Bi's in Bi₂Se₃ by over half.", "The remaining notes are on the crystal's structure and ground state.", "The gap of a halide in r²SCAN is typically 25 to 35% too narrow, by our tests."], "caution": "The crystal's structure or ground state is in some doubt; see the notes after the results.", "values": {"sites": {"Ba1": {"Vzz_1e21_V_per_m2": 0.59, "asymmetry": 0.0, "Vzz_axis": "along ⟨111⟩", "isotope": "137Ba", "quadrupole_coupling_size_MHz": 3.36, "highest_NQR_line_MHz": 1.68}, "Ba2": {"Vzz_1e21_V_per_m2": 0.82, "asymmetry": 0.0, "Vzz_axis": "along ⟨111⟩ (towards a neighbouring F)", "isotope": "137Ba", "quadrupole_coupling_size_MHz": 4.69, "highest_NQR_line_MHz": 2.35}, "Ta": {"Vzz_1e21_V_per_m2": -13.2, "asymmetry": 0.0, "isotope": "181Ta", "quadrupole_coupling_size_MHz": 1011, "highest_NQR_line_MHz": 217}, "F1": {"Vzz_1e21_V_per_m2": 9.76, "asymmetry": 0.0}, "F2": {"Vzz_1e21_V_per_m2": 8.18, "asymmetry": 0.52}, "F3": {"Vzz_1e21_V_per_m2": 8.78, "asymmetry": 0.72}}}, "structure": {"cell": {"a": 9.908}, "sites": [["Ba", "4a", 0, 0, 0], ["Ba", "4b", 0.5, 0.5, 0.5], ["Ta", "8c", 0.2234, 0.2234, 0.2234], ["F", "8c", 0.3358, 0.3358, 0.3358], ["F", "24d", 0.0529, 0.1178, 0.2561], ["F", "24d", 0.1008, 0.1348, 0.7747]], "relaxed_in": "r²SCAN", "starting_structure": "a calculated one from the Materials Project"}, "ground_state": {"method": "r²SCAN", "program": "dft", "energy_above_hull_meV_per_atom": 0, "magnetic_order": "none"}, "notes_on_the_results": {"notes": ["The remaining notes are on the crystal's structure and ground state.", "Learned potentials relaxed some other structures of this formula and put them higher, and DFT didn't calculate them, so one may still be lower."]}, "run_times": {"this_property": ["r²SCAN single point with electric field gradients (72 atoms, 54 k-points): 24 s on 16 vCPUs (AMD EPYC)."]}}